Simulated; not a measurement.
{"formula": "Rb2MgNpS4", "space_group": "P2/m", "property": "effective masses", "method": {"name": "r²SCAN+rVV10 without spin–orbit coupling or phonons, as the bare bands' conductivity masses, averaged over each edge's carriers at 300 K", "program": "The DFT code and BoltzTraP2 26.3.1", "known_error": "We have no test on magnets or on bands as narrow as its electrons', whose masses depend strongly on the functional, and whose real carriers often hop as small polarons."}, "notes": ["A carrier's mass is the harmonic mean over directions.", "The distance to the next band is the least at one k-point, among the states within 0.1 eV of the edge.", "The moments are held in their order, which a real crystal may have lost at 300 K. Another order, even of nearly the same energy, can halve or double a heavy mass.", "Values are capped at 50 mₑ. A heavier mass is only rough, and the interpolation's noise can make it far too light.", "In reality an actinide's 5f bands are much changed by spin–orbit coupling and by correlation, which are left out, so the figures for any edge that is made of them are only a rough guide.", "The remaining notes are on the crystal's structure and ground state.", "A partly filled 5f shell has several states in r²SCAN, and a calculation can end in one that is up to 0.1 eV per atom above the lowest, with another gap and another ranking of the magnetic orders.", "The ground state's moments on neptunium are the spins alone, without the orbital moments that spin–orbit coupling brings. The real moments on neptunium, and their order, may be quite different, or they may vanish.", "r²SCAN puts the filled 5f levels of neptunium too high and the empty ones too low, so the real gap may be much wider than r²SCAN's.", "With spin–orbit coupling a gap in r²SCAN+rVV10 is usually too narrow, so it needn't be nearer the real one than the gap without.", "r²SCAN+rVV10 can choose the wrong magnetic order, or give one to a crystal that really has none."], "caution": "Some of these results are doubtful; see the notes after them.", "structure": {"cell": {"a": 6.757, "b": 4.035, "c": 7.935, "beta": 107.02}, "sites": [["Rb", "1a", 0, 0, 0], ["Rb", "1e", 0.5, 0.5, 0], ["Mg", "1f", 0, 0.5, 0.5], ["Np", "1g", 0.5, 0, 0.5], ["S", "2m", 0.2291, 0, 0.6854], ["S", "2n", 0.2658, 0.5, 0.3074]], "relaxed_in": "r²SCAN+rVV10", "starting_structure": "a calculated one from the Alexandria database"}, "values": {"electron_mass_mₑ": 7.3, "electron_masses_by_direction_mₑ": {"along b": 2.7, "along a": 24, "normal to the ab plane": "over 50"}, "electron_density_of_states_mass_mₑ": 9.4, "effective_density_of_conduction_states_at_300_K_per_cm3": 7.2e+20, "distance_to_the_next_conduction_band_of_its_spin_eV": 0.03, "hole_mass_mₑ": 2.9, "hole_masses_by_direction_mₑ": {"at 5° from a": 2.0, "along b": 2.5, "at 5° from the normal to the ab plane": 8.1}, "hole_density_of_states_mass_mₑ": 3.6, "effective_density_of_valence_states_at_300_K_per_cm3": 1.7e+20, "distance_to_the_next_valence_band_of_its_spin_eV": 0.04}, "ground_state": {"method": "r²SCAN+rVV10", "program": "dft", "energy_above_hull_meV_per_atom": 22, "magnetic_order": "antiferromagnetic"}, "notes_on_the_results": {"notes": ["Electrons: 2.71 mₑ along b, 24.0 along a and 560 normal to the ab plane, with a harmonic mean of 7.27. Their density-of-states mass, with all bands and valleys, is 9.37 mₑ. At the edge's own wavevector, the next band of its spin lies 0.15 eV higher. Among the states within 0.1 eV of the edge, that vertical distance falls to about 0.03 eV.", "The gap of these bands, 1.38 eV, is well under HSE06's, 2.74, so their edges may be other states than the real ones, or have other shapes.", "The magnetic cell is twice as large as the crystal's primitive cell. That folds the bands, so the next band can be the same one, brought from another wavevector."]}, "run_times": {"this_property": ["r²SCAN+rVV10 single point with band energies, 6 runs (16 atoms, 120 k-points, spin-polarised): from 4.0 min (bands at 63 k-points) to 6.8 min (bands at 320 k-points) on 16 vCPUs (Intel Xeon), summing to 30 min.", "BoltzTraP2, band interpolation and Boltzmann transport (16 atoms, 14 bands, 347 irreducible k-points): 6 s on 4 vCPUs (AMD EPYC).", "Together these used 8.0 vCPU-hours."]}}